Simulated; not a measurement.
{"formula": "CaMn(SO4)2", "space_group": "C2/m", "property": "relaxed structure and formation energy", "method": {"name": "r²SCAN+U (U = 1.7 eV on Mn)", "program": "dft", "known_error": "On oxides and halides with a U in our tests, it missed measured formation enthalpies by 0.03 eV per atom and volumes by 1% on average. Its competing phases and elements may have used any of our builds. Put on one zero, their energies agreed within 0.13 meV per atom in nine of ten, but about one magnetic run in fifty ended in another state."}, "notes": ["A learned potential took the relaxation's first steps, and DFT finished it. No distortion of lower symmetry was looked for, except any that an order of spins or orbitals brings, so the crystal may be unstable against one.", "The hull is built from a list of measured and predicted phases of these elements, in the same method. Most of those were relaxed by a learned potential and then loosely by DFT, which in a few left the potential's cell as it was.", "The energies of the metals with a U, and of O₂, F₂ and Cl₂, each have a shift that is fitted to measured formation enthalpies.", "A label such as O1 counts that element's sites, in the structure's order.", "Through its 6 O, Ca shares edges with 2 Mn, and corners with 6 S. Through its 6 O, Mn shares edges with 2 Ca, and corners with 6 S. Through its 4 O, S shares corners with 3 Ca and 3 Mn.", "The formation energy is relative to fcc Ca, Mn's fitted energy, orthorhombic S₈ and O₂'s fitted energy.", "Our list of phases has no other structure of this formula, so none was compared.", "Its gap is called direct or indirect in the zone of the magnetic cell, which is twice as large as the crystal's primitive cell and folds its bands.", "In our tests on oxides of divalent Mn or Ni, the gap in r²SCAN with a U was mostly too narrow, by up to 1.8 eV.", "r²SCAN+U can choose the wrong magnetic order, or give one to a crystal that really has none."], "values": {"formation_energy_eV_per_atom": -2.151, "energy_above_hull_meV_per_atom": 18, "band_gap_eV": 5.05, "gap_is_direct": false, "least_direct_gap_eV": 5.08, "density_g_per_cm3": 3.07, "volume_Å3_per_atom": 12.94, "magnetic_order": "antiferromagnetic", "kind_of_order_is_decided_in_this_method": true, "net_moment_μB_per_formula_unit": 0.0, "dimensions_of_bonding": 3, "is_polar": false, "nearest_neighbours_Å": {"S–O": 1.46, "Mn–O": 2.1, "Ca–O": 2.34}, "neighbours": {"Ca": "6 O (2 at 2.34 and 4 at 2.40 Å) [CaO₆ octahedron, angles 73 to 107°]", "Mn": "6 O (2 at 2.10 and 4 at 2.23 Å) [MnO₆ octahedron, angles 80 to 100°]", "S": "4 O (1 at 1.46, 1 at 1.47 and 2 at 1.50 Å)", "O1": "1 S at 1.46 Å and 1 Mn at 2.10 Å (S–O–Mn 140°)", "O2": "1 S at 1.47 Å and 1 Ca at 2.34 Å", "O3": "1 S at 1.50 Å, 1 Mn at 2.23 Å and 1 Ca at 2.40 Å"}, "shortest_distances_of_other_pairs_Å": {"Ca–Mn": 3.6}, "lowest_mixture_of_other_formulas": [{"formula": "CaSO4", "space_group": "Cmcm", "share_of_atoms": 0.5, "formation_energy_eV_per_atom": -2.49, "structure_is_from": "the Materials Project"}, {"formula": "MnSO4", "space_group": "Cmcm", "share_of_atoms": 0.5, "formation_energy_eV_per_atom": -1.848, "structure_is_from": "the Materials Project"}], "energy_above_that_mixture_meV_per_atom": 18}, "structure": {"cell": {"a": 8.132, "b": 5.306, "c": 7.2, "beta": 91.75}, "sites": [["Ca", "2a", 0, 0, 0], ["Mn", "2c", 0, 0, 0.5], ["S", "4i", 0.362, 0, 0.7372], ["O", "4i", 0.2527, 0, 0.5727], ["O", "4i", 0.2753, 0, 0.9131], ["O", "8j", 0.0311, 0.2706, 0.2666]], "relaxed_in": "r²SCAN+U (U = 1.7 eV on Mn)", "before_relaxation": {"source": "a calculated one, made by putting other elements into a structure from the Materials Project or the Crystallography Open Database and relaxing it with the learned potential PET-OMat", "space_group": "C2/m", "cell": {"a": 8.337, "b": 5.339, "c": 7.294, "beta": 91.23}, "sites": [["Ca", "2a", 0, 0, 0], ["Mn", "2c", 0, 0, 0.5], ["S", "4i", 0.3554, 0, 0.7384], ["O", "4i", 0.2476, 0, 0.5765], ["O", "4i", 0.2703, 0, 0.914], ["O", "8j", 0.0392, 0.2705, 0.2665]]}}, "notes_on_the_results": {"notes": ["Occupations of the d shells' natural orbitals, out of 1 for each spin, with U = 1.7 eV on Mn: Mn, majority 1.00 × 3, 0.99 × 2 and minority 0.08, 0.07, 0.02 × 2, 0.01."]}, "run_times": {"relaxation_and_ground_state": ["The learned potential PET-OMat, first guess at the structure, which DFT may not use (12 atoms): 9 s on 4 vCPUs (Intel Xeon).", "r²SCAN+U single point, 9 runs (spin-polarised): from 9 s (12 atoms, 64 k-points, light settings) to 24 s (12 atoms, 300 k-points) on 4 vCPUs, summing to 2.1 min.", "r²SCAN+U single point, 4 runs (24 atoms, spin-polarised): from 7 s (36 k-points, light settings) to 25 s (150 k-points) on 16 vCPUs (AMD EPYC), summing to 46 s.", "r²SCAN+U relaxation (12 atoms, 64 k-points, spin-polarised, 6 steps): 69 s on 4 vCPUs (AMD EPYC 7R43).", "r²SCAN+U single point with band energies, 2 runs (24 atoms, 150 k-points, spin-polarised): 4 s (bands at 30 k-points) and 5 s (bands at 147 k-points) on one H100 GPU.", "r²SCAN+U single point with band energies (24 atoms, 150 k-points, bands at 45 k-points, spin-polarised): 39 s on 16 vCPUs (AMD EPYC).", "Together these used 36 vCPU-minutes and 8 s of an H100."]}}